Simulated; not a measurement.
{"formula": "Ti2FePt2CuAl2", "space_group": "P-4m2", "property": "electric field gradients and quadrupole couplings", "method": {"name": "r²SCAN", "program": "dft", "known_error": "These runs use the DFT code's usual PAW data, as the ground state did."}, "notes": ["The gradients are for atoms at rest. Vzz is the tensor's principal value of largest size. A coupling is the size of eQVzz/h, for the isotope's tabulated quadrupole moment Q (Stone, IAEA, INDC(NDS)-0833, 2021). A site's number counts its element's sites in the structure's order.", "Spin–orbit coupling is left out, which can move the gradients at and beside Pt. In our tests it moved some heavy elements' by next to nothing, and Bi's in Bi₂Se₃ by over half.", "The gradients are those of the magnetic state, whose order, uneven filling of the orbitals or slight distortion can give a site a gradient or an asymmetry that the structure's symmetry forbids. Where it makes a site's atoms differ, the largest is given. An NQR line leaves out the hyperfine field of that order, which would split it.", "The remaining notes are on the crystal's structure and ground state.", "r²SCAN can give a metal moments that are too large, or that the real one lacks, and can choose the wrong order."], "caution": "Some of these results are doubtful; see the notes after them.", "structure": {"cell": {"a": 4.306, "c": 6.102}, "sites": [["Ti", "2g", 0, 0.5, 0.2451], ["Fe", "1a", 0, 0, 0], ["Pt", "1b", 0.5, 0.5, 0], ["Pt", "1d", 0, 0, 0.5], ["Cu", "1c", 0.5, 0.5, 0.5], ["Al", "2g", 0, 0.5, 0.7509]], "relaxed_in": "r²SCAN", "starting_structure": "a calculated one from the Open Quantum Materials Database"}, "values": {"sites": {"Ti": {"Vzz_1e21_V_per_m2": -1.17, "asymmetry": 0.93, "isotope": "49Ti", "quadrupole_coupling_size_MHz": 7.0, "highest_NQR_line_MHz": 1.36}, "Fe": {"Vzz_1e21_V_per_m2": 0.52, "asymmetry": 0.0}, "Pt1": {"Vzz_1e21_V_per_m2": 1.94, "asymmetry": 0.0, "Vzz_axis": "along c"}, "Pt2": {"Vzz_1e21_V_per_m2": -2.58, "asymmetry": 0.0, "Vzz_axis": "along c"}, "Cu": {"Vzz_1e21_V_per_m2": -0.28, "asymmetry": 0.0, "isotope": "63Cu", "quadrupole_coupling_size_MHz": 1.5, "highest_NQR_line_MHz": 0.748}, "Al": {"Vzz_1e21_V_per_m2": -0.5, "asymmetry": 0.93, "isotope": "27Al", "quadrupole_coupling_size_MHz": 1.77, "highest_NQR_line_MHz": 0.473}}}, "ground_state": {"method": "r²SCAN", "program": "dft", "energy_above_hull_meV_per_atom": 0, "magnetic_order": "antiferromagnetic"}, "notes_on_the_results": {"notes": ["At Pt2, a coarser mesh of k-points changes the gradient by 6%.", "By Löwdin's projections in the DFT code, Pt1's d orbitals hold 8.92 electrons, and dxy + dx²−y² − (dxz + dyz)/2 − dz² is −0.03, with z along the axis of Vzz; Pt2's d orbitals hold 8.96 electrons, and dxy + dx²−y² − (dxz + dyz)/2 − dz² is +0.03, with z along the axis of Vzz. These counts move charge from anions to cations, so they compare only between sites with like neighbours, and to about 0.03 electron. A positive imbalance makes Vzz more positive, but uneven p orbitals, which aren't counted, often outweigh it.", "The gradient at Pt1 and Pt2 is what is left of large parts that cancel.", "At Ti, Fe, Cu and Al, a coarser mesh of k-points may change the gradient by up to a quarter, or by 0.04 × 10²¹ V/m² where it is small.", "We haven't compared a gradient at Pt1 and Pt2 with measurement, so the known error doesn't cover it.", "Where the asymmetry is near 1, Vzz's sign and axis say little."]}, "run_times": {"this_property": ["r²SCAN single point with electric field gradients (16 atoms, 864 k-points, spin-polarised): 3.9 min on 16 vCPUs (Intel Xeon).", "r²SCAN single point with electric field gradients on a coarser k-mesh as a check (16 atoms, 392 k-points, spin-polarised): 7.2 min on 4 vCPUs (Intel Xeon).", "r²SCAN single point (16 atoms, 392 k-points, spin-polarised): 66 s on 16 vCPUs (AMD EPYC).", "Together these used 1.8 vCPU-hours."]}}